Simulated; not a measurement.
{"formula": "RbMgZrSe3", "space_group": "P2_1/m", "property": "band gap", "method": {"name": "HSE06, without phonons or spin–orbit coupling", "program": "dft", "known_error": "In our tests HSE06 left no gap in two magnets that are measured to have one of about 1 eV or more."}, "notes": ["The calculation keeps the crystal's symmetry, so it could miss a gap that needs orbitals or charges to order, or atoms to pair.", "The remaining notes are on the crystal's structure and ground state.", "r²SCAN+rVV10 can give a metal moments that are too large, or that the real one lacks, and can choose the wrong order."], "caution": "The crystal's structure or ground state is in some doubt; see the notes after the results.", "values": {"band_gap_eV": 0.0, "sizes_of_the_largest_moments_within_atomic_spheres_μB": {"Zr": 0.52}}, "structure": {"cell": {"a": 9.035, "b": 4.046, "c": 9.933, "beta": 111.23}, "sites": [["Rb", "2e", 0.2092, 0.25, 0.2438], ["Mg", "2e", 0.0918, 0.25, 0.6174], ["Zr", "2e", 0.6452, 0.25, 0.1173], ["Se", "2e", 0.1373, 0.25, 0.8802], ["Se", "2e", 0.5284, 0.25, 0.8299], ["Se", "2e", 0.7877, 0.25, 0.4551]], "relaxed_in": "r²SCAN+rVV10", "starting_structure": "a calculated one from the Open Quantum Materials Database"}, "ground_state": {"method": "r²SCAN+rVV10", "program": "dft", "energy_above_hull_meV_per_atom": 69, "band_gap_eV": 0.0, "magnetic_order": "antiferromagnetic", "kind_of_order_is_decided_in_this_method": false}, "notes_on_the_results": {"notes": ["The bands touch, cross or nearly do, so any gap is under 0.05 eV.", "The band edges aren't followed once the gap has closed, so how far the bands overlap or have crossed is unknown.", "The remaining notes are on the crystal's structure and ground state.", "The magnetic order is undecided, since the lowest states are too close to rank with confidence.", "The ground state's bands, in r²SCAN+rVV10, touch or overlap only slightly, and that functional can close a real gap."]}, "run_times": {"this_property": ["HSE06 single point with band energies, 2 runs (24 atoms, 18 k-points, spin-polarised): 1.8 min (bands at 9 k-points) and 2.7 min (bands at 14 k-points) on 32 vCPUs (Intel Xeon)."]}}